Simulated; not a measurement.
{"formula": "NaPaAs2", "space_group": "R-3m", "property": "band gap", "method": {"name": "HSE06, without phonons or spin–orbit coupling, but for the values that name the coupling", "program": "dft", "known_error": "In our three tests on gaps that end in an empty f level, HSE06 without spin–orbit coupling lay 0 to 1.1 eV above the measured optical gap."}, "notes": ["HSE06's band edges were sought on its k-mesh, at points where the ground state's bands lie at or near their edges, and where its own levels pointed to a narrower gap. So a place that symmetry doesn't fix is usually taken from those bands, and is only rough.", "The change that spin–orbit coupling makes to the gap is from HSE06 made self-consistent with it.", "Coordinates of k are in the reciprocal axes of the conventional cell.", "The remaining notes are on the crystal's structure and ground state.", "Few compounds of Pa have been made, so a missing competing phase is likelier than usual."], "structure": {"cell": {"a": 4.218, "c": 20.067}, "sites": [["Na", "3a", 0, 0, 0], ["Pa", "3b", 0, 0, 0.5], ["As", "6c", 0, 0, 0.2391]], "relaxed_in": "r²SCAN+rVV10", "starting_structure": "a calculated one from the Alexandria database"}, "values": {"band_gap_eV": 1.78, "gap_type": "indirect", "valence_top_at": "near k = (0.14, 0.14, 0)", "conduction_bottom_at": "near k = (0.29, 0, 1.25)", "least_direct_gap_eV": 1.87, "least_direct_gap_at": "near k = (0, 0.29, 1)", "band_gap_with_spin_orbit_eV": 1.76, "least_direct_gap_with_spin_orbit_eV": 1.8}, "ground_state": {"method": "r²SCAN+rVV10", "program": "dft", "energy_above_hull_meV_per_atom": 0, "band_gap_eV": 1.21, "band_gap_with_spin_orbit_eV": 1.11, "magnetic_order": "none"}, "run_times": {"this_property": ["HSE06 single point with band energies, 2 runs (4 atoms): 10 s (32 k-points, bands at 5 k-points) and 61 s (196 k-points, bands at 9 k-points) on 16 vCPUs (AMD EPYC).", "HSE06+SOC single point with band energies (4 atoms, 32 k-points, bands at 5 k-points): 45 s on 16 vCPUs (AMD EPYC).", "Together these used 31 vCPU-minutes."]}}